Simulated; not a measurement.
{"formula": "NbAu2", "space_group": "P6/mmm", "property": "relaxed structure and ground state", "method": {"name": "r²SCAN+D3", "program": "dft", "in_general": "The crystal is relaxed with density functional theory in a plane-wave PAW code, using r²SCAN+D3, with spin. That is r²SCAN, a meta-GGA functional, with the D3(BJ) correction for dispersion forces. DFT starts from a learned potential's guess (PET-MAD or PET-OMat) where that lies near the starting structure, and from the starting structure too where the guess goes far. A few collinear magnetic orders are tried wherever a moment survives, and the relaxation keeps the starting symmetry unless such an order lowers it. All this is at 0 K, for perfectly ordered crystals, without zero-point energy, spin–orbit coupling or a Hubbard U. D3 adds an attraction between pairs of atoms, whose strength goes by their elements and their numbers of neighbours. It is used with Becke–Johnson damping and without its three-body term. D4 has one, but its pair terms differ too, since they depend on charges and have other fitted numbers. In the binding between layers, chains or molecules, that difference outweighed the triples in about half of 38 crystals that we compared. For some elements the pairs' strength can change abruptly with the number of neighbours, which put steps of up to 75 meV per atom in the energies of their measured crystals as we scaled the cells. Such steps turned up with Cr, Mn, Fe, Co, Ni, Ge, Mo, Tc, Ru, Pd, In, Sn, W, Re, Tl and Pb, though seldom with some of them."}, "values": {"volume_Å3_per_atom": 16.93, "density_g_per_cm3": 15.91, "formation_energy_eV_per_atom": -0.177, "band_gap_eV": 0.0, "magnetic_order": "none"}, "structure": {"cell": {"a": 4.637, "c": 2.729}, "sites": [["Nb", "1a", 0, 0, 0], ["Au", "2d", "1/3", "2/3", 0.5]], "relaxed_in": "r²SCAN+D3", "starting_structure": "a measured one from the Crystallography Open Database", "before_relaxation": {"space_group": "P6/mmm", "cell": {"a": 4.61, "c": 2.72}, "sites": [["Nb", "1a", 0, 0, 0], ["Au", "2d", "1/3", "2/3", 0.5]]}}, "measured": ["Measured at an unlisted temperature: a = 4.610 Å and c = 2.720 Å (Naturwissenschaften 47, 512, 1960; COD 1510446). The relaxed volume is 1.5% larger."], "notes_on_the_results": {"notes": ["Relaxed NbAu₂: space group P6/mmm, 3 atoms in the primitive cell, 16.93 Å³ per atom, 15.91 g/cm³", "Neighbours: Nb has 2 Nb at 2.73 Å (180° apart) and 12 Au at 3.00 Å. Au has 5 Au (3 at 2.68 and 2 at 2.73 Å) and 6 Nb at 3.00 Å.", "Formation energy: −0.177 eV per atom, from bcc Nb (space group Im-3m) and fcc Au (space group Fm-3m).", "Magnetism: no moments. No lower state came from starting with parallel spins. The first, coarse run had moments, which died in the relaxation.", "Band gap (r²SCAN+D3): none, so it is a metal. The density of states at the Fermi level, averaged over about 0.1 eV, is 0.27 per eV per atom."]}, "run_times": {"this_calculation": ["r²SCAN+D3 single point, 4 runs (3 atoms): from 5 s (832 k-points, spin-polarised, light settings) to 8 s (832 k-points, light settings) on 4 vCPUs, summing to 25 s.", "r²SCAN+D3 relaxation, 3 runs (3 atoms, 6 steps): from 11 s to 24 s (both of those: 896 k-points, spin-polarised) on 4 vCPUs, summing to 51 s.", "r²SCAN+D3 single point with band energies (3 atoms, 1,134 k-points, bands at 320 k-points): 7 s on 4 vCPUs (AMD EPYC).", "s-dftd3, D3 dispersion energies at several volumes (3 atoms): 1 s on 4 vCPUs (AMD EPYC).", "Together these used 5.6 vCPU-minutes."]}}